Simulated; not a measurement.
{"series": "Ions by the loss of NHMe from MMe(NHMe), in the gas", "what_changes": "the central atom, M", "about": "These values are gathered from the members' own records, and the series may have further members that aren't given here. A pair of members is compared in the methods that have both. The methods disagree on it if two put it in opposite orders, each by more than any stated margin, and it's otherwise too close to tell if one is within that margin. Signs are counted likewise. A percentage is null where the mean size is within the margin. Agreement between methods doesn't show that they're right.", "quantities": [{"quantity": "the threshold at 0 K of dissociative attachment, with the electron on what is lost, in eV", "methods_and_checks": ["A threshold is the least energy that an electron has to bring for the parts at rest, with no barrier or resonance calculated, and a negative one means that the step gives out energy. Single points in PySCF, in a triple-zeta basis with diffuse functions (quadruple zeta for CCSD(T)), on ωB97X-D3(BJ) structures, with a shared spin–orbit shift and, unless the value is vertical, zero-point energy. A member may never have been made. Each ion has the lowest form that any start reached. Other isomers weren't searched for, and may lie lower. Thresholds of attachment aren't checked against measurements."], "members": [{"member": "e⁻ + ZnMe(NHMe) → ZnMe + NHMe⁻", "ωB97M-V": 2.86, "PBE0-D3(BJ)": 2.82, "r²SCAN-D4": 2.78, "B2GP-PLYP-D3(BJ)": 2.88, "CCSD(T)": 2.99}, {"member": "e⁻ + AlMe(NHMe) → AlMe + NHMe⁻", "ωB97M-V": 2.12, "PBE0-D3(BJ)": 2.42, "r²SCAN-D4": 2.53, "B2GP-PLYP-D3(BJ)": 2.34, "CCSD(T)": 2.22}, {"member": "e⁻ + GaMe(NHMe) → GaMe + NHMe⁻", "ωB97M-V": 1.35, "PBE0-D3(BJ)": 1.53, "r²SCAN-D4": 1.6, "B2GP-PLYP-D3(BJ)": 1.51, "CCSD(T)": 1.4}, {"member": "e⁻ + InMe(NHMe) → InMe + NHMe⁻", "ωB97M-V": 0.91, "PBE0-D3(BJ)": 1.01, "r²SCAN-D4": 1.07, "B2GP-PLYP-D3(BJ)": 0.94, "CCSD(T)": 0.87}, {"member": "e⁻ + SiMe(NHMe) → SiMe + NHMe⁻", "ωB97M-V": 3.96, "PBE0-D3(BJ)": 3.89, "r²SCAN-D4": 3.83, "B2GP-PLYP-D3(BJ)": 3.92, "CCSD(T)": 3.88}, {"member": "e⁻ + SeMe(NHMe) → SeMe + NHMe⁻", "ωB97M-V": 1.79, "PBE0-D3(BJ)": 1.89, "r²SCAN-D4": 1.78, "B2GP-PLYP-D3(BJ)": 1.82, "CCSD(T)": 1.81}, {"member": "e⁻ + TeMe(NHMe) → TeMe + NHMe⁻", "ωB97M-V": 1.51, "PBE0-D3(BJ)": 1.6, "r²SCAN-D4": 1.48, "B2GP-PLYP-D3(BJ)": 1.56, "CCSD(T)": 1.53}], "agreement": {"margin": 0.05, "all methods": {"on_each_member's_sign": {"agree": 7, "disagree": 0}, "on_each_pair's_order": {"agree": 20, "disagree": 1}}, "PBE0-D3(BJ) against ωB97M-V": {"on_each_member's_sign": {"agree": 7, "disagree": 0}, "on_each_pair's_order": {"agree": 21, "disagree": 0}, "mean_difference": 0.0943, "mean_absolute_difference_as_percent_of_the_mean_size": 6.1, "mean_absolute_difference_in_changes_between_members_as_percent_of_their_mean_size": 12.2}, "r²SCAN-D4 against ωB97M-V": {"on_each_member's_sign": {"agree": 7, "disagree": 0}, "on_each_pair's_order": {"agree": 20, "disagree": 1}, "mean_difference": 0.0814, "mean_absolute_difference_as_percent_of_the_mean_size": 7.4, "mean_absolute_difference_in_changes_between_members_as_percent_of_their_mean_size": 19.3}, "B2GP-PLYP-D3(BJ) against ωB97M-V": {"on_each_member's_sign": {"agree": 7, "disagree": 0}, "on_each_pair's_order": {"agree": 20, "disagree": 0, "too_close_to_tell": 1}, "mean_difference": 0.0671, "mean_absolute_difference_as_percent_of_the_mean_size": 3.8, "mean_absolute_difference_in_changes_between_members_as_percent_of_their_mean_size": 8.5}, "CCSD(T) against ωB97M-V": {"on_each_member's_sign": {"agree": 7, "disagree": 0}, "on_each_pair's_order": {"agree": 21, "disagree": 0}, "mean_difference": 0.0286, "mean_absolute_difference_as_percent_of_the_mean_size": 3.0, "mean_absolute_difference_in_changes_between_members_as_percent_of_their_mean_size": 7.4}}}, {"quantity": "the threshold at 0 K of dissociative ionisation, in eV", "methods_and_checks": ["A threshold is the least energy that an electron has to bring for the parts at rest, with no barrier or resonance calculated, and a negative one means that the step gives out energy. Single points in PySCF, in a triple-zeta basis with diffuse functions (quadruple zeta for CCSD(T)), on ωB97X-D3(BJ) structures, with a shared spin–orbit shift and, unless the value is vertical, zero-point energy. A member may never have been made. Each ion has the lowest form that any start reached. Other isomers weren't searched for, and may lie lower. The check that follows covers only the members that are marked as within it. On 16 measured thresholds of dissociative ionisation (of halomethanes, three hydrides and three carbonyls), ωB97M-V is off by a mean of 0.25 eV (2.1%), which passes the limit of 3% that was set beforehand, as do its trends."], "members": [{"member": "e⁻ + ZnMe(NHMe) → ZnMe⁺ + NHMe + 2 e⁻", "ωB97M-V": 10.5, "PBE0-D3(BJ)": 10.39, "r²SCAN-D4": 10.48, "B2GP-PLYP-D3(BJ)": 10.48, "CCSD(T)": 10.66}, {"member": "e⁻ + AlMe(NHMe) → AlMe⁺ + NHMe + 2 e⁻", "ωB97M-V": 10.24, "PBE0-D3(BJ)": 10.33, "r²SCAN-D4": 10.34, "B2GP-PLYP-D3(BJ)": 10.38, "CCSD(T)": 10.5}, {"member": "e⁻ + GaMe(NHMe) → GaMe⁺ + NHMe + 2 e⁻", "ωB97M-V": 9.55, "PBE0-D3(BJ)": 9.52, "r²SCAN-D4": 9.57, "B2GP-PLYP-D3(BJ)": 9.63, "CCSD(T)": 9.73}, {"member": "e⁻ + InMe(NHMe) → InMe⁺ + NHMe + 2 e⁻", "ωB97M-V": 8.71, "PBE0-D3(BJ)": 8.57, "r²SCAN-D4": 8.58, "B2GP-PLYP-D3(BJ)": 8.62, "CCSD(T)": 8.73}, {"member": "e⁻ + SiMe(NHMe) → SiMe⁺ + NHMe + 2 e⁻", "ωB97M-V": 11.13, "PBE0-D3(BJ)": 11.25, "r²SCAN-D4": 11.25, "B2GP-PLYP-D3(BJ)": 11.23, "CCSD(T)": 11.33}, {"member": "e⁻ + SeMe(NHMe) → SeMe⁺ + NHMe + 2 e⁻", "ωB97M-V": 11.03, "PBE0-D3(BJ)": 10.96, "r²SCAN-D4": 10.84, "B2GP-PLYP-D3(BJ)": 10.99, "CCSD(T)": 11.11}, {"member": "e⁻ + TeMe(NHMe) → TeMe⁺ + NHMe + 2 e⁻", "ωB97M-V": 10.26, "PBE0-D3(BJ)": 10.19, "r²SCAN-D4": 10.04, "B2GP-PLYP-D3(BJ)": 10.22, "CCSD(T)": 10.3}], "agreement": {"margin": 0.05, "all methods": {"on_each_member's_sign": {"agree": 7, "disagree": 0}, "on_each_pair's_order": {"agree": 20, "disagree": 0, "too_close_to_tell": 1}}, "PBE0-D3(BJ) against ωB97M-V": {"on_each_member's_sign": {"agree": 7, "disagree": 0}, "on_each_pair's_order": {"agree": 20, "disagree": 0, "too_close_to_tell": 1}, "mean_difference": -0.03, "mean_absolute_difference_as_percent_of_the_mean_size": 0.9, "mean_absolute_difference_in_changes_between_members_as_percent_of_their_mean_size": 11.6}, "r²SCAN-D4 against ωB97M-V": {"on_each_member's_sign": {"agree": 7, "disagree": 0}, "on_each_pair's_order": {"agree": 20, "disagree": 0, "too_close_to_tell": 1}, "mean_difference": -0.0457, "mean_absolute_difference_as_percent_of_the_mean_size": 1.1, "mean_absolute_difference_in_changes_between_members_as_percent_of_their_mean_size": 16.7}, "B2GP-PLYP-D3(BJ) against ωB97M-V": {"on_each_member's_sign": {"agree": 7, "disagree": 0}, "on_each_pair's_order": {"agree": 20, "disagree": 0, "too_close_to_tell": 1}, "mean_difference": 0.0186, "mean_absolute_difference_as_percent_of_the_mean_size": 0.7, "mean_absolute_difference_in_changes_between_members_as_percent_of_their_mean_size": 10.4}, "CCSD(T) against ωB97M-V": {"on_each_member's_sign": {"agree": 7, "disagree": 0}, "on_each_pair's_order": {"agree": 20, "disagree": 0, "too_close_to_tell": 1}, "mean_difference": 0.134, "mean_absolute_difference_as_percent_of_the_mean_size": 1.3, "mean_absolute_difference_in_changes_between_members_as_percent_of_their_mean_size": 10.9}}}, {"quantity": "the threshold at 0 K of dissociative attachment, with the electron on what remains, in eV", "methods_and_checks": ["A threshold is the least energy that an electron has to bring for the parts at rest, with no barrier or resonance calculated, and a negative one means that the step gives out energy. Single points in PySCF, in a triple-zeta basis with diffuse functions (quadruple zeta for CCSD(T)), on ωB97X-D3(BJ) structures, with a shared spin–orbit shift and, unless the value is vertical, zero-point energy. A member may never have been made. Each ion has the lowest form that any start reached. Other isomers weren't searched for, and may lie lower. Thresholds of attachment aren't checked against measurements."], "members": [{"member": "e⁻ + ZnMe(NHMe) → ZnMe⁻ + NHMe", "ωB97M-V": 2.44, "PBE0-D3(BJ)": 2.34, "r²SCAN-D4": 2.31, "B2GP-PLYP-D3(BJ)": 2.48, "CCSD(T)": 2.57}, {"member": "e⁻ + InMe(NHMe) → InMe⁻ + NHMe", "ωB97M-V": 1.2, "PBE0-D3(BJ)": 1.06, "r²SCAN-D4": 1.02, "B2GP-PLYP-D3(BJ)": 1.19, "CCSD(T)": 1.16}, {"member": "e⁻ + SiMe(NHMe) → SiMe⁻ + NHMe", "ωB97M-V": 3.64, "PBE0-D3(BJ)": 3.25, "r²SCAN-D4": 3.08, "B2GP-PLYP-D3(BJ)": 3.53, "CCSD(T)": 3.48}, {"member": "e⁻ + SeMe(NHMe) → SeMe⁻ + NHMe", "ωB97M-V": 0.53, "PBE0-D3(BJ)": 0.52, "r²SCAN-D4": 0.37, "B2GP-PLYP-D3(BJ)": 0.53, "CCSD(T)": 0.52}, {"member": "e⁻ + TeMe(NHMe) → TeMe⁻ + NHMe", "ωB97M-V": 0.28, "PBE0-D3(BJ)": 0.26, "r²SCAN-D4": 0.13, "B2GP-PLYP-D3(BJ)": 0.32, "CCSD(T)": 0.3}], "agreement": {"margin": 0.05, "all methods": {"on_each_member's_sign": {"agree": 5, "disagree": 0}, "on_each_pair's_order": {"agree": 10, "disagree": 0}}, "PBE0-D3(BJ) against ωB97M-V": {"on_each_member's_sign": {"agree": 5, "disagree": 0}, "on_each_pair's_order": {"agree": 10, "disagree": 0}, "mean_difference": -0.132, "mean_absolute_difference_as_percent_of_the_mean_size": 8.2, "mean_absolute_difference_in_changes_between_members_as_percent_of_their_mean_size": 10.2}, "r²SCAN-D4 against ωB97M-V": {"on_each_member's_sign": {"agree": 5, "disagree": 0}, "on_each_pair's_order": {"agree": 10, "disagree": 0}, "mean_difference": -0.236, "mean_absolute_difference_as_percent_of_the_mean_size": 14.6, "mean_absolute_difference_in_changes_between_members_as_percent_of_their_mean_size": 10.3}, "B2GP-PLYP-D3(BJ) against ωB97M-V": {"on_each_member's_sign": {"agree": 5, "disagree": 0}, "on_each_pair's_order": {"agree": 10, "disagree": 0}, "mean_difference": -0.008, "mean_absolute_difference_as_percent_of_the_mean_size": 2.5, "mean_absolute_difference_in_changes_between_members_as_percent_of_their_mean_size": 4.1}, "CCSD(T) against ωB97M-V": {"on_each_member's_sign": {"agree": 5, "disagree": 0}, "on_each_pair's_order": {"agree": 10, "disagree": 0}, "mean_difference": -0.012, "mean_absolute_difference_as_percent_of_the_mean_size": 4.4, "mean_absolute_difference_in_changes_between_members_as_percent_of_their_mean_size": 7.4}}}]}